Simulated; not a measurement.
{"formula": "InTeS", "space_group": "P2_1/c", "property": "lattice thermal conductivity", "of": {"temperature_K": 300}, "method": {"name": "harmonic phonons by finite displacements in r²SCAN+rVV10", "program": "Our DFT code for the forces and phonopy 4.13 for the interpolation, with our own scripts for the force constants and sums", "known_error": "In our tests of r²SCAN, 11 of 136 crystals with a measured structure had an imaginary mode, and in 7 crystals whose lowest mode was at 20i to 73i cm⁻¹, VASP's lay within 9 cm⁻¹ of it."}, "notes": ["Wavevectors q are in the reciprocal axes of the conventional cell.", "The values leave out spin–orbit coupling."], "caution": "Some of these results are doubtful; see the notes after them.", "structure": {"cell": {"a": 7.084, "b": 5.665, "c": 8.256, "beta": 90.53}, "sites": [["In", "4e", 0.1486, 0.1935, 0.3741], ["Te", "4e", 0.4785, 0.684, 0.6165], ["S", "4e", 0.0533, 0.7498, 0.8772]], "relaxed_in": "r²SCAN+rVV10", "starting_structure": "a calculated one from the Alexandria database"}, "values": {"conductivity_W_per_m_K": null}, "ground_state": {"method": "r²SCAN+rVV10", "program": "our DFT code", "energy_above_hull_meV_per_atom": 58, "magnetic_order": "none"}, "notes_on_the_results": {"notes": ["No conductivity was calculated, since the Boltzmann equation needs every phonon to be real.", "With so small a gap the electrons are smeared by 0.15 eV, as a metal's are, which can put some of them across it.", "There are imaginary modes at 2 of the 8 wavevectors that were calculated. The lowest calculated mode is 22i cm⁻¹ at q = (1/2, 0, 0). It has 94% of its kinetic energy on Te, and moves the atoms mostly along b. Te moves furthest. So the crystal would probably distort at 0 K, unless zero-point motion prevents it. Heat can make such a structure stable, which harmonic phonons can't show.", "The remaining notes are on the crystal's structure and ground state.", "In r²SCAN+rVV10, a gap as narrow as this crystal's is often half the real one, or less."]}, "run_times": {"this_property": ["Our DFT code, r²SCAN+rVV10 single point, 119 runs: from 12 s (12 atoms, 192 k-points) to 2.5 min (24 atoms, 240 k-points) on 16 vCPUs (AMD EPYC), summing to 2.2 h.", "phonopy, phonon spectrum and thermal properties from given force constants (12 atoms): 2 s on 4 vCPUs (AMD EPYC).", "phonopy, phonon density of states from given force constants (12 atoms): 2 s on 4 vCPUs (AMD EPYC).", "Together these used 36 vCPU-hours."]}}